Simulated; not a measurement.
{"series": "Loss of Me from MMe2(NMe2)2 as a radical, in the gas", "what_changes": "the central atom, M", "about": "These values are gathered from the members' own records, and the series may have further members that aren't given here. A pair of members is compared in the methods that have both. The methods disagree on it if two put it in opposite orders, each by more than any stated margin, and it's otherwise too close to tell if one is within that margin. Signs are counted likewise. A percentage is null where the mean size is within the margin. Agreement between methods doesn't show that they're right.", "quantities": [{"quantity": "the reaction's enthalpy at 298 K, in kJ/mol", "methods_and_checks": ["Single points, in Gaussian bases, on PBE0-D3(BJ) structures, with shared vibrational and spin–orbit terms. CCSD(T) is in a triple-zeta basis, with MP2's correction to quadruple zeta. A member may never have been made. The check that follows covers only the members that are marked as within it. On 36 measured main-group bond enthalpies (nearly all to H, halogens or alkyls, and none of them to Ga or In), ωB97M-V is off by a mean of 10 kJ/mol (3.1%), and passes the marks that were set beforehand."], "members": [{"member": "SiMe2(NMe2)2", "note": "It's within the check.", "ωB97M-V": 394.1, "PBE0-D3(BJ)": 369.9, "r²SCAN-D4": 351.5, "ωB97M(2)": 390.3, "CCSD(T)": 381.8}, {"member": "GeMe2(NMe2)2", "note": "It's within the check.", "ωB97M-V": 324.8, "PBE0-D3(BJ)": 312.1, "r²SCAN-D4": 287.8, "ωB97M(2)": 330.2, "CCSD(T)": 327.2}, {"member": "SnMe2(NMe2)2", "note": "It's within the check.", "ωB97M-V": 276.1, "PBE0-D3(BJ)": 258.6, "r²SCAN-D4": 229.0, "ωB97M(2)": 278.7, "CCSD(T)": 274.2}], "agreement": {"margin": 4.0, "all methods": {"on_each_member's_sign": {"agree": 3, "disagree": 0}, "on_each_pair's_order": {"agree": 3, "disagree": 0}}, "PBE0-D3(BJ) against ωB97M-V": {"on_each_member's_sign": {"agree": 3, "disagree": 0}, "on_each_pair's_order": {"agree": 3, "disagree": 0}, "mean_difference": -18.1, "mean_absolute_difference_as_percent_of_the_mean_size": 5.5, "mean_absolute_difference_in_changes_between_members_as_percent_of_their_mean_size": 9.7}, "r²SCAN-D4 against ωB97M-V": {"on_each_member's_sign": {"agree": 3, "disagree": 0}, "on_each_pair's_order": {"agree": 3, "disagree": 0}, "mean_difference": -42.2, "mean_absolute_difference_as_percent_of_the_mean_size": 12.7, "mean_absolute_difference_in_changes_between_members_as_percent_of_their_mean_size": 8.6}, "ωB97M(2) against ωB97M-V": {"on_each_member's_sign": {"agree": 3, "disagree": 0}, "on_each_pair's_order": {"agree": 3, "disagree": 0}, "mean_difference": 1.4, "mean_absolute_difference_as_percent_of_the_mean_size": 1.2, "mean_absolute_difference_in_changes_between_members_as_percent_of_their_mean_size": 7.8}, "CCSD(T) against ωB97M-V": {"on_each_member's_sign": {"agree": 3, "disagree": 0}, "on_each_pair's_order": {"agree": 3, "disagree": 0}, "mean_difference": -3.93, "mean_absolute_difference_as_percent_of_the_mean_size": 1.7, "mean_absolute_difference_in_changes_between_members_as_percent_of_their_mean_size": 12.5}}}, {"quantity": "the length of the bond that breaks, in Å", "methods_and_checks": ["Relaxed in PBE0-D3(BJ), in the DFT code. On 33 measured gas-phase bond lengths, PBE0-D3(BJ) is off by a mean of 0.009 Å (0.5%), and passes the marks that were set beforehand."], "members": [{"member": "SiMe2(NMe2)2", "PBE0-D3(BJ)": 1.873}, {"member": "GeMe2(NMe2)2", "PBE0-D3(BJ)": 1.948}, {"member": "SnMe2(NMe2)2", "PBE0-D3(BJ)": 2.133}]}]}